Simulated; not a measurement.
{"formula": "Sc12Cu6In", "space_group": "Im-3", "property": "orbital make-up of the electronic states", "method": {"name": "r²SCAN, with Löwdin's projections of the states", "program": "our DFT code", "known_error": "In our tests on 61 crystals, our DFT code and VASP agreed within 0.05 eV on a centre and 1 point on a share nine times in ten, but another choice of orbitals often changes a share by 10 to 60% of itself, and typically moves a centre by 0.1 eV, or by 0.3 for an early metal's d and 0.7 for a metal's p."}, "notes": ["Our DFT code projects the states on free atoms' orbitals, made orthogonal by Löwdin's method, and our own script averages over energy, so counts and shares are approximate.", "A shell's centre is the mean energy of the middle 80% of its filled states, over all its element's atoms, and its marks are the means around their 10% and 90% points. Its count includes its share of the bonds, so a formally empty shell has one too.", "Energies are from the Fermi level, and states are counted down to −12 eV, or −17 for Sc 3d, In 5s and In 5p. A shell may have gaps between its marks, so its centre is a mean and needn't be a level. Weight in a distant band can pull a mark far out, and the centre too.", "Densities of states are of both spins, and are converged to about 5%, except beside narrow peaks and in dips. Those at the Fermi level are averaged over about 0.1 eV, so beside a steep edge they take in its tail.", "The rest of the states lies in shells that aren't named, such as most elements' outer s, or in no orbital, as between the atoms. Most metals' empty p shells aren't projected on, so their neighbours' counts and shares take in part of that weight.", "The d shell of Sc is wide enough to take in part of the neighbours' states, so its weight in the filled states and at the Fermi level can be too high.", "These states are calculated without spin–orbit coupling, which would split In 5p."], "values": {"filled_shells": {"Sc 3d": {"electrons_per_atom": 1.9, "centre_eV": -1.48, "lower_mark_eV": -4.0, "upper_mark_eV": -0.4}, "Cu 3d": {"electrons_per_atom": 9.7, "centre_eV": -3.81, "lower_mark_eV": -4.4, "upper_mark_eV": -3.2}, "In 5s": {"electrons_per_atom": 1.3, "centre_eV": -6.14, "lower_mark_eV": -7.0, "upper_mark_eV": -3.6}, "In 5p": {"electrons_per_atom": 3.2, "centre_eV": -2.05, "lower_mark_eV": -3.8, "upper_mark_eV": -0.8}}, "states_at_the_fermi_level_per_eV_per_atom": 0.45, "mean_states_per_eV_per_atom_in_ranges_from_the_fermi_level": {"−1.5 to 0 eV": 0.76, "−0.3 to 0 eV": 0.21, "0 to 0.3 eV": 0.96, "0 to 1.5 eV": 1.33}, "shares_at_the_fermi_level_percent": {"Sc 3d": 71, "Cu 3d": 5, "In 5p": 2, "the rest": 22}, "states_at_the_fermi_level_per_eV_per_atom_of_its_element": {"Sc 3d": 0.51, "Cu 3d": 0.069, "In 5s": 0.012, "In 5p": 0.16}}, "structure": {"cell": {"a": 9.149}, "sites": [["Sc", "24g", 0, 0.1898, 0.2935], ["Cu", "12e", 0.1291, 0, 0.5], ["In", "2a", 0, 0, 0]], "relaxed_in": "r²SCAN", "starting_structure": "a calculated one from the Alexandria database"}, "ground_state": {"method": "r²SCAN", "program": "our DFT code", "energy_above_hull_meV_per_atom": 31, "magnetic_order": "none"}, "notes_on_the_results": {"notes": ["Within 1.5 eV of the Fermi level the density of states, per eV and atom and averaged over about 0.1 eV, is highest (1.79) at +0.60 eV. Within 1.5 eV of the Fermi level it is lowest (0.18) at −0.20 eV."]}, "run_times": {"this_property": ["Our DFT code, r²SCAN single point with density of states (19 atoms, 6×6×6 k-mesh, 10×10×10 k-mesh for the density of states): 45 s on 16 vCPUs (Intel Xeon)."]}}